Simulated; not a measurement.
{"formula": "Ba3Ga2Sb4", "space_group": "C2/m", "property": "Bader charges", "method": {"name": "r²SCAN+rVV10, with Bader's analysis of the density", "program": "our DFT code", "known_error": "In our tests on over 100 crystals, our DFT code's and VASP's mean charges of an element differed by 0.01 e in the median, and by about 0.3 e at most, in perchlorates, where our DFT code's match a calculation with all the electrons."}, "notes": ["Sites are numbered by element in the order of the structure's list, and are given only where an element's atoms differ by 0.05 e or more.", "A Bader charge is not an oxidation state: in a salt it's usually smaller, and in an alloy it also counts how the atoms share the space.", "Our own script averages the atoms' charges, and gives any maximum of the density on a bond between two like atoms of a non-metal or metalloid to those atoms.", "Electrons between the atoms, as in an electride, count as an atom's unless the density has a maximum there.", "The values leave out spin–orbit coupling."], "values": {"mean_charges_e": {"Ba": 1.3, "Ga": 0.2, "Sb": -1.07}, "charges_of_unlike_sites_e": {"Ba1": 1.26, "Ba2": 1.32, "Sb1": -1.0, "Sb2": -1.15}, "mean_basin_volumes_Å3": {"Ba": 29.9, "Ga": 21.9, "Sb": 43.9}}, "structure": {"cell": {"a": 17.307, "b": 4.67, "c": 8.13, "beta": 109.77}, "sites": [["Ba", "2a", 0, 0, 0], ["Ba", "4i", 0.1347, 0, 0.5574], ["Ga", "4i", 0.333, 0, 0.0226], ["Sb", "4i", 0.2137, 0, 0.1832], ["Sb", "4i", 0.4773, 0, 0.2921]], "relaxed_in": "r²SCAN+rVV10", "starting_structure": "a calculated one from the Open Quantum Materials Database"}, "ground_state": {"method": "r²SCAN+rVV10", "program": "our DFT code", "energy_above_hull_meV_per_atom": 51, "magnetic_order": "none"}, "run_times": {"this_property": ["Our DFT code, r²SCAN+rVV10 single point with Bader charges (9 atoms, 324 k-points): 18 s on 16 vCPUs (AMD EPYC)."]}}